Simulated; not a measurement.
{"formula": "CdInPS", "space_group": "R3m", "property": "thermal expansion", "method": {"name": "the quasi-harmonic approximation to first order (Grüneisen's relation), by finite displacements in r²SCAN+rVV10", "program": "The DFT code for the forces and stresses, with our own scripts for the phonons and their sums", "known_error": "In our test of r²SCAN on 31 insulators without moments, mostly simple and all bonded in three dimensions, the mean coefficient near 300 K was typically 9% from the measured one, and nine in ten were within 20%, while the seven whose axes were compared, all uniaxial, were typically 1 × 10⁻⁶/K off along an axis and 4 at worst, which a crystal that expands more may exceed."}, "notes": ["The phonons are frozen waves at 4 special wavevectors, in supercells of up to 16 atoms, with the crystal pulled and pushed by up to 0.8%.", "The modes and the stiffness are kept as at 0 K, so above 300 K a real crystal's coefficient usually rises further than these do.", "The full quasi-harmonic approximation, which lets the crystal soften as it swells and here, as a simplification, takes each frequency as a straight line in the strain, tends to overshoot in insulators.", "The listed modes are at the volume of 0 K, and their Grüneisen parameters are for pressure from all sides. A single mode's is less sure than a group's, above all at a low frequency.", "Left out are defects, melting and other changes of phase, and any anharmonicity beyond the modes' shift with strain.", "A mean coefficient is over the directions, and at one temperature unless a range is named. The bulk moduli are Reuss's bound. Those at 0 and 300 K are the static lattice's at those temperatures' volumes, so they have only the softening that comes from swelling. The modes are grouped by frequency, and their Grüneisen parameters are weighted by heat capacity. Those, the thermal pressures and any compliances are at the volume of 0 K with zero-point motion, and the mean coefficient is the thermal pressure over three times the modulus there.", "Wavevectors q are in the reciprocal axes of the conventional cell.", "The remaining notes are on the crystal's structure and ground state.", "The gap in r²SCAN+rVV10 is typically 20 to 30% too narrow, by our tests."], "values": {"mean_linear_expansion_at_300_K_1e-6_per_K": 4.4, "expansion_by_axis_at_300_K_1e-6_per_K": {"a": 4.5, "b": 4.5, "c": 4.2}, "thermal_pressure_by_axis_at_300_K_MPa_per_K": {"a": 0.87, "b": 0.87, "c": 0.85}, "compliances_at_0_K_per_TPa": {"S11 + S12": 8.12, "S13": -3.01, "S33": 11.1}, "mean_linear_expansion_by_temperature_1e-6_per_K": {"100 K": 0.7, "200 K": 3.4, "300 K": 4.4, "400 K": 4.8, "500 K": 5.0, "700 K": 5.2, "1000 K": 5.3, "1300 K": 5.3}, "mean_linear_expansion_from_300_to_1000_K_1e-6_per_K": 5.1, "fully_quasi_harmonic_expansion_at_300_K_1e-6_per_K": 4.5, "mean_gruneisen_parameter_at_300_K": 0.58, "mean_frequency_by_third_of_the_modes_cm-1": {"lowest": 63, "middle": 192, "highest": 316}, "gruneisen_parameter_by_third_of_the_modes": {"lowest": -0.8, "middle": 1.4, "highest": 1.4}, "part_of_mean_expansion_by_third_of_the_modes_1e-6_per_K": {"lowest": -2.3, "middle": 3.5, "highest": 3.2}, "thermal_pressure_at_300_K_MPa_per_K": 0.86, "zero_point_swelling_percent_of_volume": 0.4, "volume_at_300_K_Å3_per_atom": 25.44, "density_at_300_K_g_per_cm3": 4.74, "static_bulk_modulus_GPa": 66, "bulk_modulus_at_0_K_GPa": 66, "bulk_modulus_at_300_K_GPa": 65, "heat_capacity_at_constant_pressure_at_300_K_J_per_K_mol_atoms": 22.9, "specific_heat_at_300_K_J_per_g_K": 0.315, "calculated_wavevectors": [{"at": "q = (0, 1/4, 1/2)", "percent_of_zone": 25.0, "modes_as_cm-1_and_gruneisen_parameter": [[38, -1.5], [38, -1.5], [59, -1.4], [75, 0.0], [109, 0.9], [144, 1.1], [233, 1.87], [256, 1.59], [279, 1.51], [312, 1.29], [323, 1.41], [345, 1.24]]}, {"at": "q = (1/4, 0, 1)", "percent_of_zone": 25.0, "modes_as_cm-1_and_gruneisen_parameter": [[49, -1.2], [52, -1.1], [58, -1.0], [78, 0.1], [110, 1.1], [133, 1.1], [234, 1.87], [256, 1.62], [290, 1.48], [311, 1.24], [322, 1.41], [345, 1.24]]}, {"at": "q = (1/4, 1/4, 0)", "percent_of_zone": 25.0, "modes_as_cm-1_and_gruneisen_parameter": [[51, -1.4], [69, -0.2], [78, -0.3], [89, -0.1], [125, 1.1], [152, 1.2], [251, 1.74], [268, 1.46], [282, 1.6], [306, 1.36], [324, 1.4], [352, 1.33]]}, {"at": "q = (1/4, 1/4, 3/2)", "percent_of_zone": 25.0, "modes_as_cm-1_and_gruneisen_parameter": [[56, -1.6], [57, -1.5], [71, -0.2], [86, -0.1], [133, 1.1], [154, 1.1], [253, 1.68], [263, 1.62], [284, 1.6], [304, 1.32], [323, 1.39], [351, 1.33]]}]}, "structure": {"cell": {"a": 4.148, "c": 20.371}, "sites": [["Cd", "3a", 0, 0, 0], ["In", "3a", 0, 0, 0.4966], ["P", "3a", 0, 0, 0.1242], ["S", "3a", 0, 0, 0.6208]], "relaxed_in": "r²SCAN+rVV10", "starting_structure": "a calculated one, made by putting other elements into a structure from the Materials Project or the Crystallography Open Database and relaxing it with the learned potential PET-OMat"}, "ground_state": {"method": "r²SCAN+rVV10", "program": "dft", "energy_above_hull_meV_per_atom": 12, "magnetic_order": "none"}, "notes_on_the_results": {"notes": ["As a check, a set that samples the zone more coarsely (2 special wavevectors, in supercells of up to 16 atoms) gives a mean coefficient of 4.4 × 10⁻⁶/K and a mean Grüneisen parameter of 0.58, both at 300 K. Along an axis the two sets' coefficients differ by up to 0.3 × 10⁻⁶/K. Both sets were chosen by the learned potentials PET-OMAD and PET-MAD, which give 4.7 and 4.3 × 10⁻⁶/K for the mean coefficient at 300 K, on structures that the potentials relaxed and DFT didn't.", "In the coarser set of wavevectors, the Grüneisen parameters of the groups of modes differ by up to 0.02, and their mean frequencies by up to 1%.", "Modes with a negative Grüneisen parameter, which stiffen as the crystal swells, take 2.3 × 10⁻⁶/K from the mean coefficient, which is 34% of what the rest adds. In the coarser set that share is 34%. They lie at 53 cm⁻¹ on average, with 51% of their kinetic energy on Cd.", "In DFT the crystal has no imaginary mode at the wavevectors that were calculated for these numbers, near the volume that zero-point motion gives it. It is stable throughout the zone in the learned potentials PET-OMAD, PET-MAD and PET-OMat, on structures that the potentials relaxed and DFT didn't.", "A separate calculation of its harmonic spectrum, by frozen waves, found no imaginary mode at its own wavevectors."]}, "run_times": {"this_property": ["The learned potential PET-OMAD, relaxation, and quasi-harmonic phonons in supercells (4-atom unit cell): 28 s on 4 vCPUs (AMD EPYC).", "The learned potential PET-MAD, relaxation, and quasi-harmonic phonons in supercells (4-atom unit cell): 45 s on 4 vCPUs (AMD EPYC).", "The learned potential PET-OMat, relaxation, and quasi-harmonic phonons in supercells (4-atom unit cell): 27 s on 4 vCPUs (AMD EPYC).", "r²SCAN+rVV10 single point, 16 runs (4 atoms, 256 k-points): 5 to 9 s each on 4 vCPUs, summing to 2.0 min.", "r²SCAN+rVV10 single point, 112 runs (16 atoms): from 7 s to 28 s (both of those: 64 k-points) on 16 vCPUs, summing to 31 min.", "Together these used 8.4 vCPU-hours."]}}